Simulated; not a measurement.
{"formula": "Ag3IF3", "space_group": "C2/m", "property": "Bader charges", "method": {"name": "r²SCAN, with Bader's analysis of the density", "program": "our DFT code", "known_error": "In our tests on over 100 crystals, our DFT code's and VASP's mean charges of an element differed by 0.01 e in the median, and by about 0.3 e at most, in perchlorates, where our DFT code's match a calculation with all the electrons."}, "notes": ["Sites are numbered by element in the order of the structure's list, and are given only where an element's atoms differ by 0.05 e or more.", "A Bader charge is not an oxidation state: in a salt it's usually smaller, and in an alloy it also counts how the atoms share the space.", "Our own script averages the atoms' charges, and gives any maximum of the density on a bond between two like atoms of a non-metal or metalloid to those atoms.", "Electrons between the atoms, as in an electride, count as an atom's unless the density has a maximum there.", "The values leave out spin–orbit coupling."], "caution": "The crystal's structure or ground state is in some doubt; see the notes after the results.", "structure": {"cell": {"a": 13.032, "b": 3.828, "c": 11.866, "beta": 115.76}, "sites": [["Ag", "4i", 0.0017, 0, 0.2805], ["Ag", "4i", 0.2382, 0, 0.1238], ["Ag", "4i", 0.2915, 0, 0.3988], ["I", "4i", 0.3804, 0, 0.8008], ["F", "4i", 0.1522, 0, 0.4802], ["F", "4i", 0.1732, 0, 0.9035], ["F", "4i", 0.4231, 0, 0.3188]], "relaxed_in": "r²SCAN", "starting_structure": "a calculated one from the Alexandria database"}, "values": {"mean_charges_e": {"Ag": 0.77, "I": -0.1, "F": -0.73}, "charges_of_unlike_sites_e": {"Ag1": 0.8, "Ag2": 0.72, "Ag3": 0.78}, "mean_basin_volumes_Å3": {"Ag": 18.3, "I": 35.1, "F": 14.3}}, "ground_state": {"method": "r²SCAN", "program": "our DFT code", "energy_above_hull_meV_per_atom": 39, "magnetic_order": "none"}, "notes_on_the_results": {"notes": ["The remaining notes are on the crystal's structure and ground state.", "The crystal's relaxation began in space group P-1 with 14 atoms in the primitive cell, and ended within 0.03 Å of the higher symmetry of space group C2/m.", "By the formula's charges, there are holes on its Ag or its anions, which r²SCAN may spread too far. So the real crystal may have moments or a gap, as most other salts with such holes do in our calculations."]}, "run_times": {"this_property": ["Our DFT code, r²SCAN single point with Bader charges (14 atoms, 364 k-points): 47 s on 16 vCPUs (Intel Xeon)."]}}